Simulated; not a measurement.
{"formula": "CoAu3(NH3)6(CN)6·2H2O", "space_group": "P-1", "property": "Mössbauer parameters", "of": {"nucleus": "197Au"}, "method": {"name": "r²SCAN+rVV10", "program": "dft", "known_error": "Those of linear gold(I) were 11 to 38% too small, and those of square-planar gold(III) up to 1.9 mm/s off, most of all where the measured one is near zero."}, "notes": ["Spin–orbit coupling is left out, which can move the gradients at and beside Au. In our tests it moved some heavy elements' by next to nothing, and Bi's in Bi₂Se₃ by over half.", "The line was fitted to shifts from −1.47 to +2.45 mm/s, so one outside that range may be further off.", "The remaining notes are on the crystal's structure and ground state.", "In a crystal of molecules, the gap in r²SCAN+rVV10 was typically 35 to 45% narrower than by G₀W₀ in our tests.", "With spin–orbit coupling a gap in r²SCAN+rVV10 is usually too narrow, so it needn't be nearer the real one than the gap without.", "r²SCAN puts the magnetic metals Cr, Fe and Co too low in energy beside many of their compounds, so this crystal's energy above the hull may be too high."], "caution": "The crystal's structure or ground state is in some doubt; see the notes after the results.", "structure": {"cell": {"a": 6.979, "b": 7.615, "c": 8.922, "alpha": 94.28, "beta": 89.12, "gamma": 104.19}, "sites": [["Co", "1a", 0, 0, 0], ["Au", "1g", 0, 0.5, 0.5], ["Au", "2i", 0.4342, 0.696, 0.4749], ["C", "2i", 0.0651, 0.2811, 0.5692], ["C", "2i", 0.3936, 0.5856, 0.2665], ["C", "2i", 0.4682, 0.8147, 0.6804], ["O", "2i", 0.1507, 0.515, 0.8767], ["N", "2i", 0.0236, 0.1568, 0.1874], ["N", "2i", 0.1044, 0.1561, 0.6163], ["N", "2i", 0.1407, 0.8429, 0.0924], ["N", "2i", 0.2515, 0.1442, 0.9281], ["N", "2i", 0.3594, 0.5203, 0.1448], ["N", "2i", 0.4806, 0.8796, 0.8034], ["H", "2i", 0.0402, 0.9168, 0.7254], ["H", "2i", 0.0501, 0.7191, 0.113], ["H", "2i", 0.0396, 0.7363, 0.8205], ["H", "2i", 0.1674, 0.2123, 0.2169], ["H", "2i", 0.2509, 0.8182, 0.0241], ["H", "2i", 0.2312, 0.1876, 0.8252], ["H", "2i", 0.2308, 0.5204, -0.0328], ["H", "2i", 0.2066, 0.8993, 0.1913], ["H", "2i", 0.3148, 0.2556, -0.0029], ["H", "2i", 0.2441, 0.5211, 0.7952], ["H", "2i", 0.3535, 0.0687, 0.9116]], "relaxed_in": "r²SCAN+rVV10", "starting_structure": "a calculated one from the Materials Cloud three-dimensional crystals database, as copied in the data set Massive Atomic Diversity"}, "values": {"sites": {"Au1": {"isomer_shift_mm_per_s": null, "quadrupole_splitting_mm_per_s": -9.4, "Vzz_1e21_V_per_m2": -87.5, "asymmetry": 0.28, "Vzz_axis": "towards a neighbouring C"}, "Au2": {"isomer_shift_mm_per_s": null, "quadrupole_splitting_mm_per_s": -9.11, "Vzz_1e21_V_per_m2": -85.5, "asymmetry": 0.16, "Vzz_axis": "towards a neighbouring C"}}}, "ground_state": {"method": "r²SCAN+rVV10", "program": "dft", "energy_above_hull_meV_per_atom": 107, "magnetic_order": "none"}, "notes_on_the_results": {"notes": ["The parameters are for atoms at rest. Velocities are for the γ ray of 77.3 keV. The splitting has the sign of eQVzz, for the ground level's tabulated quadrupole moment Q of +547 mb (Stone, IAEA, INDC(NDS)-0833, 2021). A site's number counts its element's sites in the structure's order.", "At Au1 the isomer shift comes out as +4.29 mm/s.", "At Au2 the isomer shift comes out as +3.99 mm/s.", "By Löwdin's projections in the DFT code, Au1's d orbitals hold 9.50 electrons, and dxy + dx²−y² − (dxz + dyz)/2 − dz² is +0.38, with z along the axis of Vzz; Au2's d orbitals hold 9.50 electrons, and dxy + dx²−y² − (dxz + dyz)/2 − dz² is +0.38, with z along the axis of Vzz. These counts move charge from anions to cations, so they compare only between sites with like neighbours, and to about 0.03 electron. A positive imbalance makes Vzz more positive, but uneven p orbitals, which aren't counted, often outweigh it.", "The isomer shift is against a source in Pt, from the density at the nucleus by a straight line that is fitted to the measured shifts of 12 sites. It misses those by nearly a fifth of their range, so the shift isn't given as a value.", "The remaining notes are on the crystal's structure and ground state.", "The crystal's relaxation moved far from the starting structure."]}, "run_times": {"this_property": ["r²SCAN+rVV10 single point with electric field gradients (46 atoms, 90 k-points): 1.9 min on 4 vCPUs (Intel Xeon).", "r²SCAN+rVV10 single point (46 atoms, 90 k-points): 35 s on 16 vCPUs (AMD EPYC).", "Together these used 17 vCPU-minutes."]}}